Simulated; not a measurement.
{"material": "amorphous B₃₂Ge₂₃Zr₂₃Si₂₂ oxide", "nominal_atomic_percent": {"B": 11.27, "Ge": 8.1, "O": 64.79, "Si": 7.75, "Zr": 8.1}, "how_its_cells_were_made": "The learned potential PET-MAD-S 1.6 cooled 6 melts of about 99 atoms (starting temperature 3400 to 4400 K) at 94 to 120 K/ps, with its pressure corrected to DFT's, to 45% of their starting temperature, and then to 300 K in a few ps. VASP, in r²SCAN+rVV10 without spin, then relaxed each glass's atoms and volume at 0 K. Springs kept the hot anions from pairing. So fast a quench leaves more disorder than a real glass has, and the composition may really crystallise or unmix.", "cells": 6, "density": {"method": "The volume that VASP's r²SCAN+rVV10 gave after the learned potential's quench.", "known_error": "It was 4% from the measured density (root mean square) in 45 oxide glasses and dense films.", "g_per_cm3": 3.31}, "thermal_conductivity": {"method": "Calculated by the harmonic theory of Allen and Feldman, in r²SCAN+rVV10 without spin, by our plane-wave PAW DFT code. That relaxed each cell's atoms again at its volume, to 0.003 eV/Å, and found its force constants by perturbation theory, at 500 eV and Γ. They were interpolated to 4×4×4 wavevectors, with the long-ranged forces of the Born charges. A mode's diffusivity sums its couplings to the others by the heat flux, and we gave that sum's delta function a Gaussian's standard deviation of 1.4 to 1.5 meV, which is four spacings of the lower half of the modes. The modes have Bose–Einstein statistics, and the structure is frozen at every temperature. Anharmonicity, the long free paths of sound waves, any electrons' heat and a film's interfaces are left out.", "known_error": "It usually reads low, and it failed its check on films. For about 55 bulk oxide glasses at room temperature, it gave a median 0.8 of the measured value, and 0.65 to 1.1 for eight in ten. About a quarter of those were measured as diffusivities, which we multiplied by our own heat capacities. For 19 oxide and nitride films the median was 0.8 too, but that range was 0.5 to 1.6, and it predicted the changes between one laboratory's films no better than assuming none. In–Zn and In–Ga–Zn oxides read 0.45 to 0.75, and no oxide of Hf or Zr could be checked. Other temperatures are nearly unchecked, and the cold values can be much lower still, as Si₃N₄'s was at 100 K.", "numerical_tests": "In tests on three to fourteen oxide cells each, other k-points, a higher cutoff or HSE06 moved the value at 300 K by under 2%. Twice the atoms moved Al₂O₃'s by 2%, and SiO₂'s by −1 ± 8%. VASP's force constants, with our own sum, agreed within 3% in two cells.", "cautions": ["Some of these results are doubtful; see the notes after them."], "at_300_k_w_per_m_k": 0.6, "its_standard_error_over_the_cells": 0.01, "by_cell_at_300_k_w_per_m_k": {"1": 0.601, "2": 0.642, "3": 0.56, "4": 0.591, "5": 0.596, "6": 0.61}, "thermal_diffusivity_at_300_k_mm2_per_s": 0.31, "by_temperature_w_per_m_k": {"100 K": 0.355, "150 K": 0.456, "200 K": 0.521, "250 K": 0.566, "300 K": 0.6, "400 K": 0.647, "500 K": 0.677, "600 K": 0.697}, "notes_on_the_results": {"cautions": ["In cell 6, some interpolated modes away from Γ are imaginary, and are left out."]}}, "minimum_thermal_conductivity": {"method": "Cahill and Pohl's formula, for comparison, with the speeds of sound from Voigt's averages of VASP's r²SCAN+rVV10 elastic constants. For those a learned potential proposed how the ions follow a strain.", "known_error": "For about 75 oxides and nitrides, the value at 300 K was a median 1.0 times the measured one, and 0.7 to 1.6 for eight in ten. Such cells' Young's moduli average about a fifth under the measured ones, so the speeds are probably a tenth low.", "longitudinal_and_transverse_speeds_km_per_s": [4.49, 2.59], "at_300_k_w_per_m_k": 0.87, "at_high_temperature_w_per_m_k": 0.95}, "thermodynamics": {"method": "Our harmonic sums over the same r²SCAN+rVV10 modes of our DFT code, at constant volume.", "known_error": "They weren't checked against measurements. They leave out anharmonicity, expansion, the glass transition and the configurational entropy.", "heat_capacity_j_per_g_k": {"100 K": 0.238, "150 K": 0.352, "200 K": 0.445, "250 K": 0.521, "300 K": 0.584, "400 K": 0.678, "500 K": 0.742, "600 K": 0.785}, "vibrational_entropy_at_300_k_j_per_k_and_mole_of_atoms": 16.5, "zero_point_energy_mev_per_atom": 96.8}, "vibrations": {"method": "Our sums over the same harmonic r²SCAN+rVV10 modes and Allen–Feldman diffusivities of our DFT code, with the cells pooled. A participation ratio is 1 where all atoms share a mode's energy equally.", "known_error": "They weren't checked against measurements. In four cells of various glasses, VASP's wavenumbers agreed within about 5 cm⁻¹ (root mean square). So small a cell describes the lowest band poorly, and overstates a localised mode's participation ratio.", "columns": ["per cent of the modes", "their mean diffusivity in mm²/s", "per cent of the conductivity at 300 K", "their mean participation ratio at Γ", "per cent of the infrared intensity at Γ, by the Born charges of every cell"], "by_wavenumber_per_cm": {"0 to 100": [8.4, 0.623, 26.5, 0.37, 0.3], "100 to 200": [14.4, 0.447, 31.6, 0.4, 1.4], "200 to 300": [13.9, 0.313, 19.7, 0.37, 4.3], "300 to 400": [10.7, 0.207, 9.1, 0.33, 5.8], "400 to 500": [8.9, 0.155, 4.8, 0.26, 7.0], "500 to 600": [7.6, 0.122, 2.7, 0.2, 5.7], "600 to 700": [7.8, 0.11, 2.1, 0.18, 7.2], "700 to 800": [5.5, 0.1, 1.1, 0.14, 7.4], "800 to 900": [5.1, 0.116, 0.9, 0.13, 7.9], "900 to 1000": [4.3, 0.125, 0.6, 0.1, 9.4], "1000 to 1100": [4.2, 0.123, 0.5, 0.09, 9.3], "1100 to 1200": [2.1, 0.066, 0.1, 0.06, 4.4], "1200 to 1300": [2.1, 0.1, 0.1, 0.06, 10.0], "1300 to 1400": [2.7, 0.181, 0.2, 0.07, 11.8], "1400 to 1500": [1.9, 0.201, 0.1, 0.05, 6.3], "1500 to 1600": [0.3, 0.141, 0.0, 0.03, 1.9]}}, "dielectric_response": {"method": "Perturbation theory in r²SCAN+rVV10 by our DFT code, on a shifted 2×2×2 mesh, with the ions' part from the harmonic modes at Γ. One soft mode can dominate that part in a cell, so these are medians over every cell.", "known_error": "These weren't themselves checked against measurements. In 356 oxide cells both constants were a median 2% above those of a method in VASP, whose static constant erred by about 25% against measured oxides. That one was 1.6 to 1.8 times too high for five of nine films with much La or Zr, and only 0.4 to 0.6 of the four highest measured constants, those of Nb₂O₅, SrTa₂O₆, LaLuO₃ and a bismuth borate.", "electronic_dielectric_constant": 2.83, "static_dielectric_constant": 7.38, "mean_born_charges_e": {"B": 2.36, "Ge": 3.4, "O": -1.82, "Si": 3.47, "Zr": 4.55}}, "run_times": ["r²SCAN+rVV10 relaxation, perturbation theory with a field and Allen–Feldman sums in our DFT code, 6 runs (97 to 102 atoms): 442 to 535 s each on 16 vCPUs (AMD EPYC)."]}